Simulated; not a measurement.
{"formula": "Ti2TaZnC", "space_group": "P4/mmm", "property": "Bader charges", "method": {"name": "r²SCAN, with Bader's analysis of the density", "program": "our DFT code", "known_error": "In our tests on over 100 crystals, our DFT code's and VASP's mean charges of an element differed by 0.01 e in the median, and by about 0.3 e at most, in perchlorates, where our DFT code's match a calculation with all the electrons."}, "notes": ["A Bader charge is not an oxidation state: in a salt it's usually smaller, and in an alloy it also counts how the atoms share the space.", "Our own script averages the atoms' charges, and gives any maximum of the density on a bond between two like atoms of a non-metal or metalloid to those atoms.", "Electrons between the atoms, as in an electride, count as an atom's unless the density has a maximum there.", "The values leave out spin–orbit coupling."], "structure": {"cell": {"a": 4.14, "c": 4.252}, "sites": [["Ti", "2e", 0, 0.5, 0.5], ["Ta", "1a", 0, 0, 0], ["Zn", "1c", 0.5, 0.5, 0], ["C", "1b", 0, 0, 0.5]], "relaxed_in": "r²SCAN", "starting_structure": "a calculated one from the Alexandria database"}, "values": {"mean_charges_e": {"Ti": 1.32, "Ta": 0.83, "Zn": -1.13, "C": -2.35}, "mean_basin_volumes_Å3": {"Ti": 11.0, "Ta": 17.5, "Zn": 20.6, "C": 12.8}}, "ground_state": {"method": "r²SCAN", "program": "our DFT code", "energy_above_hull_meV_per_atom": 122, "magnetic_order": "none"}, "run_times": {"this_property": ["Our DFT code, r²SCAN single point with Bader charges (5 atoms, 1,152 k-points): 20 s on 4 vCPUs (AMD EPYC)."]}}